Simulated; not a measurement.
{"molecule": "Si(NH2)(OMe)2", "what": "The cross section and rate for the ionisation of amidodimethoxosilicon by electrons, with its polarisability, in the gas", "formula": "C2H8NO2Si", "ligands": {"NH2": "amido", "OMe": "methoxo"}, "about": "Each species is calculated as one molecule in vacuum, in its lowest form found. Molecules are chosen to fill series, and some have never been made.", "series": ["The ions of Si(OMe)2X, in the gas", "The ions of Si(NH2)X2, in the gas", "The ions of Si(NH2)₃₋ₙ(OMe)ₙ, in the gas", "The ions of Si(NH2)(OMe)ₙ, in the gas"], "method": {"structure": "The lowest form found of the neutral, a doublet, from starts that the learned potential OrbMol-v2 proposed. It was relaxed in ωB97X-D3(BJ), in PySCF.", "cross_section": "The binary-encounter-Bethe (BEB) model of Kim and Rudd (Phys. Rev. A 50, 3954), a formula with no fitted constant, on the binding and kinetic energies of Hartree–Fock orbitals from PySCF 2.15.1. Those are in def2-TZVP. The level with the largest share (96%) of the orbital that ωB97X-D3(BJ)'s ion lacks is moved to ωB97M-V's vertical ionisation energy, as is any that lies above that, and the others keep Hartree–Fock's energies, which are often too deep. The rates depend strongly on those levels, so they're rougher than the peak. It's the total over all the ions that a collision gives, but leaves out excitation followed by autoionisation. Orbitals of like energies are listed together. Atoms beyond Ne have that basis uncontracted, and SBKJC core potentials, after Huo and Kim (Chem. Phys. Lett. 319, 576). Ionisation from those cores is left out.", "on_G₀W₀'s_levels": "The same sum, on ωB97X-D3(BJ)'s orbitals in that basis, with their binding energies from PySCF's G₀W₀ (density-fitted, by analytic continuation), and with no level moved. Each estimates a band of the photoelectron spectrum, without spin–orbit coupling, though beyond about 20 eV a real band often breaks up into satellites. Levels that DFT puts deeper than 40 eV only keep DFT's energies, and are marked so. A level's make-up is Löwdin's, in the free atoms' orbitals. Each spin has levels of its own, which only roughly stand for the ion's multiplets.", "dipole_and_polarisability": "ωB97M-V without its VV10 term, in PySCF, with all electrons in x2c-TZVPPall and diffuse functions. The polarisability is the electronic part alone, from the dipole in small static fields."}, "checks_against_measurements": ["On 13 measured peak cross sections of main-group molecules (etchants, CO2 and halides of Si, Ga, Ge and Sn), BEB on Hartree–Fock's levels is off by a mean of 1.54 Å² (20.6%), and it misses the limits that were set beforehand (20% in values, 50% in their differences, and 85% of those with the right sign). Its mean signed error is -9.8%, and its largest is 3.71 Å². Its differences between related molecules are 38% off, and 10 of the 11 that are clearly not zero have the right sign. On those 13, BEB on G₀W₀'s levels is off by 22.7%, and misses the limits too. On 7 more (alcohols, oxides of nitrogen and C2H2), which are too few to judge, the two are off by 12.5% and 20.6%, or 16.1% and 19.5% with a rough value for SiMe4.", "The rates, and the cross sections away from the peak, aren't checked.", "On 240 measured photoelectron bands up to 20 eV, of 50 small closed-shell molecules with no metal (matched in order), G₀W₀ is off by a mean of 0.24 eV (1.6%) and at most 1.0 eV, which passes the limit of 3% that was set beforehand. On 58 measured first bands of closed shells, many with heavy atoms, G₀W₀ is off by a mean of 0.15 eV (1.3%) and at most 0.5 eV, which passes the limit of 3% that was set beforehand. Radicals' aren't checked.", "On 16 measured polarisabilities (of hydrides, halides, three metallocenes and OsO4), ωB97M-V is off by a mean of 0.31 Å³ (3.6%), which passes the limit of 6% that was set beforehand, as do its trends. It had no case like this one, so this counts as unchecked."], "vertical_ionisation_energy_eV": {"ωB97M-V": 7.45, "PBE0-D3(BJ)": 7.61, "r²SCAN-D4": 7.58, "B2GP-PLYP-D3(BJ)": 7.52, "CCSD(T)": 7.54}, "Hartree–Fock_orbitals_[binding_eV,kinetic_eV,electrons]": [[8.7, 29.4, 1, "moved to the ionisation energy"], [11.2, 41.6, 1], [11.9, 45.9, 1], [12.2, 53.1, 2], [12.5, 50.7, 2], [12.8, 46.5, 1], [13.3, 40.2, 1], [13.5, 43.6, 2], [15.6, 44.6, 2], [16.4, 37.5, 4], [16.9, 41.6, 2], [17.4, 36.8, 4], [18.1, 37.8, 2], [19.3, 39.5, 1], [19.7, 38.3, 1], [25.1, 41.1, 4], [30.8, 48.7, 2], [36.4, 69.4, 3], [36.9, 67.2, 1], [306.9, 436.1, 4], [422.7, 601.8, 2], [559.0, 794.4, 4]], "BEB_cross_section_Å²": {"8 eV": 0.0769, "10 eV": 0.365, "12 eV": 0.654, "15 eV": 1.7, "20 eV": 4.18, "30 eV": 8.52, "50 eV": 12.5, "70 eV": 13.6, "100 eV": 13.5, "200 eV": 11.0, "500 eV": 6.63, "1000 eV": 4.05}, "its_peak": {"eV": 82, "Å²": 13.7}, "BEB_rate_coefficient_for_Maxwellian_electrons_m³_per_s": {"kT = 2 eV": {"value": 4.5e-16, "with_the_methods'_highest_and_lowest_ionisation_energies": [4.2e-16, 4.5e-16]}, "kT = 3 eV": {"value": 2.8e-15, "with_the_methods'_highest_and_lowest_ionisation_energies": [2.7e-15, 2.8e-15]}, "kT = 5 eV": {"value": 1.6e-14, "with_the_methods'_highest_and_lowest_ionisation_energies": [1.6e-14, 1.6e-14]}, "kT = 10 eV": {"value": 8.6e-14, "with_the_methods'_highest_and_lowest_ionisation_energies": [8.5e-14, 8.6e-14]}}, "on_G₀W₀'s_levels": {"G₀W₀_levels_[binding_eV,kinetic_eV,electrons,make-up]": [[7.9, 31.5, 1, "35% Si 3p, 25% Si 3s"], [10.3, 46.1, 1, "65% N 2p, 23% O 2p"], [10.8, 54.3, 2, "58% O 2p, 21% N 2p"], [11.0, 53.7, 1, "60% O 2p"], [11.3, 54.3, 2, "64% O 2p"], [11.8, 45.0, 1, "45% O 2p"], [12.2, 41.2, 1, "35% O 2p"], [12.3, 47.0, 2, "48% O 2p, 20% H 1s"], [14.6, 45.6, 2, "36% N 2p, 24% O 2p"], [15.3, 35.2, 4, "46% C 2p, 24% H 1s"], [15.6, 39.4, 1, "35% C 2p, 34% O 2p"], [15.9, 39.4, 2, "34% O 2p, 32% C 2p"], [16.1, 35.6, 2, "32% C 2p, 28% O 2p"], [16.2, 39.6, 1, "32% O 2p, 28% C 2p"], [17.1, 37.3, 2, "46% N 2p, 24% H 1s"], [17.9, 38.7, 2, "33% O 2p"], [22.5, 42.8, 4, "38% C 2s, 30% H 1s"], [26.9, 49.5, 2, "60% N 2s, 26% H 1s"], [30.9, 69.5, 3, "66% O 2s"], [31.4, 66.8, 1, "64% O 2s"], [280.8, 435.6, 4, "99% C 1s", "DFT's"], [391.6, 601.4, 2, "100% N 1s", "DFT's"], [522.7, 793.8, 4, "100% O 1s", "DFT's"]], "BEB_cross_section_Å²": {"8 eV": 0.0143, "10 eV": 0.256, "12 eV": 0.755, "15 eV": 2.14, "20 eV": 5.28, "30 eV": 10.1, "50 eV": 14.3, "70 eV": 15.4, "100 eV": 15.2, "200 eV": 12.3, "500 eV": 7.33, "1000 eV": 4.47}, "its_peak": {"eV": 78, "Å²": 15.5}, "BEB_rate_coefficient_for_Maxwellian_electrons_m³_per_s": {"kT = 2 eV": 4.6e-16, "kT = 3 eV": 3.2e-15, "kT = 5 eV": 2e-14, "kT = 10 eV": 1e-13}, "agreement": "Its first level, at 7.87 eV, is 6% above ωB97M-V's vertical ionisation energy. Its peak is 13% above that on Hartree–Fock's levels, and its rate at kT = 3 eV is 15% above theirs."}, "in_ωB97M-V": {"dipole_moment_D": 0.84, "mean_polarisability_Å³": 10.9}, "atoms_in_ωB97X-D3(BJ)_Å": "Si 0.000 0.000 0.000; N 1.663 0.345 -0.284; H 2.068 1.178 0.117; H 2.318 -0.423 -0.270; C -1.435 -2.154 -0.781; O -0.184 -1.491 -0.685; H -2.220 -1.484 -1.173; H -1.760 -2.537 0.200; H -1.321 -3.004 -1.470; C -0.871 1.450 -2.098; O -0.953 1.139 -0.711; H -1.309 0.642 -2.709; H -1.437 2.376 -2.279; H 0.175 1.598 -2.413", "run_times": ["ωB97X-D3(BJ) relaxations of a neutral species, with its vibrations, and its single points in four functionals and with spin–orbit coupling, and its ions at that structure, its Hartree–Fock orbitals and its dipole in small fields, in PySCF (14 atoms): 454 s on 8 vCPUs (AMD EPYC).", "ωB97X-D3(BJ) single points of a neutral and its cation, with the neutral's Hartree–Fock orbitals and G0W0 levels, in PySCF (14 atoms): 104 s on 4 vCPUs (Intel Xeon)."]}